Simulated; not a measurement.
{"formula": "Sr2Nb2O7", "space_group": "Cmc2_1", "property": "surface energy and band edges", "of": {"face": "(1 5 0)", "termination": "SrO2, with Nb at 0.53 Å beneath it as cut"}, "method": {"name": "r²SCAN on a slab, with HSE06 for the band edges that are marked so", "program": "dft", "known_error": "In our tests on ten faces, ionisation energies were on average 0.4 eV off in HSE06 and 0.8 in r²SCAN, and up to 1.1 and 1.7 too low (MgO), and seven faces' affinities 0.3 and 0.4 eV off on average, and up to 0.9 and 1.2; the surface energy is untested."}, "notes": ["The band edges are the crystal's own, and leave out the face's states in the gap.", "The slab is bare and stoichiometric. A learned potential (PET-OMat) chose its cut and starting positions, from which r²SCAN relaxed it, with its middle held. A reconstruction may have been missed.", "The remaining notes are on the crystal's structure and ground state.", "In a wide-gap oxide of Ti, V, Nb, Ta, Mo or W, the gap in r²SCAN is typically 0 to 15% below the measured edge of absorption, by our tests."], "caution": "Some of these results are doubtful; see the notes after them.", "structure": {"cell": {"a": 3.961, "b": 26.88, "c": 5.736}, "sites": [["Sr", "4a", 0, 0.0515, 0], ["Sr", "4a", 0, 0.2078, 0.4339], ["Nb", "4a", 0, 0.3383, 0.4677], ["Nb", "4a", 0, 0.4419, 0.9989], ["O", "4a", 0, 0.0486, 0.5265], ["O", "4a", 0, 0.1508, 0.0029], ["O", "4a", 0, 0.2855, 0.6798], ["O", "4a", 0, 0.3001, 0.2056], ["O", "4a", 0, 0.3895, 0.7947], ["O", "4a", 0, 0.4073, 0.3027], ["O", "4a", 0, 0.4924, 0.752]], "relaxed_in": "r²SCAN", "starting_structure": "a measured one from the Crystallography Open Database", "slab": {"atoms": 132, "thickness_A": 19.1, "surface_cell": {"a": 5.74, "b": 16.69, "gamma": 90.0}}}, "values": {"surface_energy_J_per_m2": 1.2, "ionisation_energy_eV": 6.55, "electron_affinity_eV": 3.34, "ionisation_energy_hse06_eV": 7.31, "electron_affinity_hse06_eV": 3.12, "gap_at_face_eV": 2.73, "filled_surface_states_above_valence_top_eV": 0.48, "tensile_surface_stress_averaged_over_directions_N_per_m": 0.1, "outer_atoms_move_out_from_slab_middle_A": {"O": {"least": 0.47, "greatest": 0.89}, "Sr": -0.21}}, "ground_state": {"method": "r²SCAN", "program": "dft", "energy_above_hull_meV_per_atom": 0, "magnetic_order": "none"}, "notes_on_the_results": {"notes": ["Relaxing moves O atoms by up to 2.0 Å, so the values are of a face that has rearranged, and may no longer end as it was cut.", "The cut breaks 16.7 Sr–O (2.47 to 3.05 Å) and 8.4 Nb–O (1.83 to 2.08 Å) bonds per nm², besides 2.1 Sr–O (3.38 Å) contacts, for the two new faces together."]}, "run_times": {"this_property": ["The learned potential PET-OMat, first guess at the structure, which DFT may not use (22 atoms): 9 s on 4 vCPUs (Intel Xeon).", "The learned potential PET-OMat, screening and relaxations of candidate slabs, 4 runs: from 8 s (at most 128 atoms) to 10 min (at most 128 atoms, 13 faces) on 16 vCPUs, summing to 15 min.", "r²SCAN relaxation in a fixed cell, 6 runs (cell with vacuum): from 43 s (22 atoms, 15 k-points, 7 steps) to 92 min (198 atoms, 3 k-points, 14 steps) on 16 vCPUs (AMD EPYC), summing to 2.6 h.", "r²SCAN single point, 4 runs (22 atoms): from 19 s (12 k-points, cell with vacuum) to 32 s (64 k-points) on 4 vCPUs (AMD EPYC), summing to 1.7 min.", "r²SCAN single point, 7 runs: from 9 s (22 atoms, 52 k-points) to 11 min (198 atoms, 4 k-points, cell with vacuum) on 16 vCPUs (AMD EPYC), summing to 25 min.", "r²SCAN single point with band energies, 3 runs (cell with vacuum): from 2.6 min (44 atoms, 24 k-points, bands at 33 k-points) to 44 min (198 atoms, 4 k-points, bands at 13 k-points) on 16 vCPUs, summing to 71 min.", "r²SCAN single point with band energies (22 atoms, 36 k-points, bands at 1 k-point): 21 s on 4 vCPUs (AMD EPYC).", "HSE06 single point with band energies (22 atoms, 36 k-points, bands at 1 k-point): 80 s on 16 vCPUs (AMD EPYC).", "HSE06 single point (22 atoms, 12 k-points, cell with vacuum): 80 s on 16 vCPUs (AMD EPYC).", "HSE06 single point (88 atoms, 3 k-points, cell with vacuum): 44 min on 32 vCPUs (AMD EPYC).", "Together these used 96 vCPU-hours.", "These runs were for 3 cuts of its faces together."]}}